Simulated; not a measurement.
{"formula": "Co", "space_group": "P6_3/mmc", "property": "relaxed structure and ground state", "method": {"name": "r²SCAN+rVV10", "program": "dft", "in_general": "The crystal is relaxed with density functional theory in a plane-wave PAW code, using r²SCAN+rVV10, with spin. That is r²SCAN, a meta-GGA functional, with the nonlocal rVV10 term for dispersion forces. DFT starts from a learned potential's guess (PET-MAD or PET-OMat) where that lies near the starting structure, and from the starting structure too where the guess goes far. A few collinear magnetic orders are tried wherever a moment survives, and the relaxation keeps the starting symmetry unless such an order lowers it. All this is at 0 K, for perfectly ordered crystals, without zero-point energy, spin–orbit coupling or a Hubbard U.", "caveats": ["In our tests, without rVV10, r²SCAN made most magnetic metals' net moments too large, a few by over half. A weak moment can be several times too large, and even a large one may not be real."]}, "notes": ["In our tests, without rVV10, r²SCAN made most magnetic metals' net moments too large, a few by over half. A weak moment can be several times too large, and even a large one may not be real."], "values": {"volume_Å3_per_atom": 10.52, "density_g_per_cm3": 9.3, "formation_energy_eV_per_atom": 0.025, "cohesive_energy_eV_per_atom": 4.97, "band_gap_eV": 0.0, "magnetic_order": "ferromagnetic", "net_spin_moment_μB_per_formula_unit": 1.74, "largest_atomic_spin_moment_μB": 1.88}, "structure": {"cell": {"a": 2.464, "c": 4.004}, "sites": [["Co", "2c", "1/3", "2/3", 0.25]], "relaxed_in": "r²SCAN+rVV10", "starting_structure": "a measured one from the Crystallography Open Database", "before_relaxation": {"space_group": "P6_3/mmc", "cell": {"a": 2.507, "c": 4.07}, "sites": [["Co", "2c", "1/3", "2/3", 0.25]]}}, "measured": ["Measured at an unlisted temperature: a = 2.507 Å and c = 4.070 Å (Taylor and Floyd, Acta Crystallographica, 1950; COD 9010967). The relaxed volume is 5.0% smaller."], "notes_on_the_results": {"notes": ["Relaxed Co: space group P6_3/mmc, 2 atoms in the primitive cell, 10.52 Å³ per atom, 9.30 g/cm³", "Neighbours: Co has 12 Co at 2.46 Å [anticuboctahedron].", "Formation energy: 0.025 eV per atom, from ferromagnetic fcc Co (space group Fm-3m, lower in r²SCAN+rVV10 than its usual form).", "Magnetism: ferromagnetic, with a net moment of 1.74 μB per formula unit (μ₀M = 1.932 T). The moments within atomic spheres, whose radii are about 0.4 of each atom's shortest bond and so grow with it, are Co 1.88 μB.", "This is the lowest state found from nine collinear starts. On the structure relaxed from parallel spins, rougher runs with fewer k-points give the states these energies in meV per Co, by the share of Co–Co pairs that are opposed: parallel, 0; 1/4 at 2.46 Å, half at 3.48 Å and 1/3 at 4.27 Å, +177; half at 2.46 Å, 2/3 at 3.48 Å and 5/9 at 4.27 Å, +276; half at 2.46 Å, all at 3.48 Å and 2/3 at 4.27 Å, +315. With each relaxed and with the full k-points, the best other state lies 143 meV per Co higher. The list leaves out further states, from +323 up.", "Band gap (r²SCAN+rVV10): none, so it is a metal. The density of states at the Fermi level, averaged over about 0.1 eV, is 0.77 per eV per atom. Its spin polarisation is 68%, in favour of the minority spin."]}, "run_times": {"this_calculation": ["r²SCAN+rVV10 single point, 11 runs: from 3 s (2 atoms, 3,179 k-points, light settings) to 11 s (4 atoms, 1,734 k-points, spin-polarised, light settings) on 4 vCPUs, summing to 71 s.", "r²SCAN+rVV10 single point, 3 runs (spin-polarised, light settings): from 8 s to 10 s (both of those: 8 atoms, 1,100 k-points) on 16 vCPUs, summing to 28 s.", "r²SCAN+rVV10 relaxation (2 atoms, 5,200 k-points, spin-polarised, 7 steps): 17 s on 4 vCPUs (Intel Xeon).", "r²SCAN+rVV10 relaxation, 3 runs (spin-polarised): from 11 s (4 atoms, 1,125 k-points, 6 steps) to 15 s (2 atoms, 12,393 k-points, 11 steps) on 16 vCPUs (Intel Xeon), summing to 40 s.", "r²SCAN+rVV10 single point with band energies (2 atoms, 12,393 k-points, bands at 638 k-points, spin-polarised): 25 s on 4 vCPUs (Intel Xeon).", "Together these used 26 vCPU-minutes."]}}